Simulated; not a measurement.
{"formula": "SmFeO3", "space_group": "Pnma", "property": "lattice thermal conductivity", "of": {"temperature_K": 300}, "method": {"name": "the phonons' Boltzmann equation with three-phonon, four-phonon and isotope scattering but none by spins, and wave-like tunnelling between branches, on forces from r²SCAN+U", "program": "Our DFT code, phono3py 4.13 and FourPhonon 1.3, with our own scripts for the force constants", "known_error": "In our test of r²SCAN near 300 K on 44 crystals that are bonded in three dimensions, it lay typically 13% above single crystals' measured values and 50% above polycrystals', and one in ten was off by a factor of 2. None of those was a metal or a magnet, or held hydrogen."}, "notes": ["The conductivity is a mean over directions, for the perfect lattice as it is at 0 K, whether or not that survives to this temperature.", "The force constants were fitted to the forces in 70 randomly displaced supercells, with Born charges found by perturbation theory in our DFT code with PBEsol+U, on the crystal as relaxed in that, with a U of 3.5 eV on Fe.", "The forces are those of the antiferromagnetic state that was calculated, at 0 K. Heat that the spins carry is left out, and so is their scattering of phonons. That scattering would lower the lattice's part, above all where the spins are disordered. In our test at 300 K, MnF₂, MnO and MnTe, and NiO and Fe₂O₃ with a U, came out at 0.7 to 1.4 times their measured conductivities, but Cr₂O₃ at 3.4 times.", "The strongest bonds set the cubic forces' share, which says little of a loosely held atom.", "The carriers' medians are weighted by the heat that each mode carries, and that of the free path needn't be the product of the other two. These medians follow whichever modes still carry the heat, so more scattering can raise them.", "Branches are counted from the lowest at each wavevector.", "The phonons' mesh has 315 wavevectors, and a listed mode's share of the heat is that of all its equivalent wavevectors together. The modes nearest Γ also stand for the longer waves that the mesh misses, so their shares, and those of the lowest frequencies, depend on the mesh.", "Tunnelling between branches is in the conductivity, and is left out of the shares of the heat and of the medians.", "The 4f levels of Sm, which scatter phonons and hold heat in a real crystal, are left out.", "The heat capacity and the diffusivity too are the vibrations' alone.", "Wavevectors q are in the reciprocal axes of the conventional cell.", "Our tests of these vibrations against measurement had no crystal with a partly filled 4f shell in the core.", "The remaining notes are on the crystal's structure and ground state.", "Sm is calculated as trivalent, with its 4f electrons held in the core, so their moment and levels are left out. Its PAW file is pslibrary's, regenerated with an added f projector that was set by agreement with VASP.", "Sm's empty 4f level may really lie below the conduction band, and narrow the gap.", "In our tests on oxides, the gap in r²SCAN with a U missed measured ones by 0.5 eV on average, and was about as often too wide as too narrow.", "r²SCAN+U can choose the wrong magnetic order, or give one to a crystal that really has none."], "caution": "The crystal's structure or ground state is in some doubt; see the notes after the results.", "structure": {"cell": {"a": 5.626, "b": 7.716, "c": 5.384}, "sites": [["Sm", "4c", 0.061, 0.25, 0.5157], ["Fe", "4a", 0, 0, 0], ["O", "4c", 0.4697, 0.25, 0.4024], ["O", "8d", 0.2012, 0.5512, 0.3]], "relaxed_in": "r²SCAN+U (U = 2.5 eV on Fe)", "starting_structure": "a measured one from the Crystallography Open Database"}, "values": {"conductivity_W_per_m_K": 6.2, "conductivity_by_axis_W_per_m_K": {"a": 5.6, "b": 6.6, "c": 6.3}, "isotopically_pure_conductivity_W_per_m_K": 6.3, "conductivity_in_100_nm_grains_W_per_m_K": 3.9, "conductivity_by_axis_within_one_100_nm_grain_W_per_m_K": {"a": 3.7, "b": 4.2, "c": 3.9}, "frequency_below_which_heat_is_carried_in_100_nm_grains_cm-1": {"50%": 76, "90%": 284}, "percent_of_heat_by_the_lowest_three_branches_in_100_nm_grains": 62, "lattice_thermal_diffusivity_mm2_per_s": 2.2, "isochoric_heat_capacity_MJ_per_m3_K": 2.84, "heat_carriers": {"median_free_path_nm": 58, "median_speed_km_per_s": 3.0, "median_lifetime_ps": 16, "percent_of_heat_capacity_that_carries_half_the_heat": 0.45}, "frequency_below_which_heat_is_carried_cm-1": {"50%": 64, "90%": 220}, "percent_of_heat_by_frequency_cm-1": {"0 to 50": 34, "50 to 100": 46, "100 to 150": 5, "150 to 200": 3, "200 to 250": 4, "250 to 300": 2, "300 to 350": 1, "over 350": 5}, "percent_of_heat_by_branch": {"1": 19, "2": 27, "3": 30, "4": 2, "5": 1, "6": 1, "7 to 60": 20}, "modes_that_carry_the_most_heat": [{"branch": 3, "at": "q = (0, 0, 1/9)", "equivalent_wavevectors": 2, "frequency_cm-1": 44, "speed_km_per_s": 6.2, "lifetime_ps": 62, "percent_of_heat": 6.8}, {"branch": 3, "at": "q = (1/7, 1/5, 0)", "equivalent_wavevectors": 4, "frequency_cm-1": 77, "speed_km_per_s": 5.4, "lifetime_ps": 21, "percent_of_heat": 4.0}, {"branch": 3, "at": "q = (0, 1/5, 1/9)", "equivalent_wavevectors": 4, "frequency_cm-1": 69, "speed_km_per_s": 5.5, "lifetime_ps": 21, "percent_of_heat": 4.0}, {"branch": 3, "at": "q = (0, 1/5, 0)", "equivalent_wavevectors": 2, "frequency_cm-1": 54, "speed_km_per_s": 5.8, "lifetime_ps": 27, "percent_of_heat": 3.6}, {"branch": 3, "at": "q = (1/7, 1/5, 1/9)", "equivalent_wavevectors": 8, "frequency_cm-1": 86, "speed_km_per_s": 4.8, "lifetime_ps": 12, "percent_of_heat": 3.2}, {"branch": 3, "at": "q = (1/7, 0, 1/9)", "equivalent_wavevectors": 4, "frequency_cm-1": 67, "speed_km_per_s": 5.6, "lifetime_ps": 16, "percent_of_heat": 3.0}, {"branch": 2, "at": "q = (1/7, 0, 0)", "equivalent_wavevectors": 2, "frequency_cm-1": 34, "speed_km_per_s": 3.8, "lifetime_ps": 52, "percent_of_heat": 3.0}, {"branch": 3, "at": "q = (1/7, 0, 0)", "equivalent_wavevectors": 2, "frequency_cm-1": 50, "speed_km_per_s": 5.4, "lifetime_ps": 26, "percent_of_heat": 2.9}], "heat_capacity_weighted_anharmonic_linewidth_percent_of_frequency": 2.4, "cubic_forces_at_classical_thermal_displacements_percent_of_harmonic": 14, "four_phonon_percent_of_heat_carrying_phonons_scattering": 5, "tunnelling_percent_of_conductivity": 7}, "ground_state": {"method": "r²SCAN+U", "program": "our DFT code", "energy_above_hull_meV_per_atom": 0, "magnetic_order_without_4f_moments": "antiferromagnetic"}, "notes_on_the_results": {"notes": ["The conductivity would be 5% higher without four-phonon scattering, and unchanged in the relaxation-time approximation.", "Our own correction for the longest sound waves, which phono3py's mesh samples poorly, gives 17% of the conductivity.", "The grains' walls are taken to scatter every phonon. The conductivity in grains includes 0.46 W/(m K) of tunnelling, which was calculated again with the walls' scattering added to the modes' widths. The values by axis within one grain include tunnelling.", "Tunnelling isn't calculated again for the mean values without four-phonon scattering and with one isotope of each element, but is held at 0.46 W/(m K).", "By the fitted force constants, the lowest optical mode at Γ is 89 cm⁻¹, moving the atoms mostly along b, with 85% of its kinetic energy on Sm; and the lowest mode of the waves that double the cell, at q = (1/2, 0, 1/2), is 68 cm⁻¹, with 83% of its kinetic energy on Sm. A mode can be low because its atoms are heavy, so these shares needn't show which atom is held most loosely.", "A separate calculation of its harmonic spectrum, by frozen waves, found no imaginary mode at its own wavevectors.", "The remaining notes are on the crystal's structure and ground state.", "Learned potentials relaxed some other structures of this formula and put them higher, and DFT didn't calculate them, so one may still be lower."]}, "run_times": {"this_property": ["Drawing of randomly displaced supercells: 2 s on 4 vCPUs (AMD EPYC).", "Our DFT code, r²SCAN+U single point, 74 runs (spin-polarised): from 12 s (80 atoms, 4 k-points) to 48 s (100 atoms, 2×2×2 k-mesh) on 16 vCPUs (AMD EPYC), summing to 32 min.", "Our DFT code, PBEsol+U single point (20 atoms, 36 k-points, spin-polarised): 16 s on 4 vCPUs (AMD EPYC).", "Our DFT code, PBEsol+U single point (20 atoms, 180 k-points, spin-polarised): 26 s on 16 vCPUs (AMD EPYC).", "Our DFT code, PBEsol+U relaxation (20 atoms, 36 k-points, spin-polarised, 6 steps): 33 s on 16 vCPUs (AMD EPYC).", "Our DFT code, PBEsol+U single point with band energies, 2 runs (20 atoms, 180 k-points, spin-polarised): 16 s (bands at 20 k-points) and 40 s (bands at 102 k-points) on 16 vCPUs (AMD EPYC).", "Our DFT code, PBEsol+U DFPT permittivity and Born charges with their ground state (20 atoms, 72 k-points, 288-point k-mesh for the field's response in a reduced basis, spin-polarised): 5.1 min on 16 vCPUs (AMD EPYC).", "phono3py and FourPhonon, phonon Boltzmann transport with three-phonon scattering and randomly sampled four-phonon processes, after a fit of force constants to given forces (20 atoms, 315 three-phonon q-points): 4.0 min on 16 vCPUs (AMD EPYC).", "Together these used 11 vCPU-hours."]}}